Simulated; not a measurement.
{"formula": "Pd2Pt8Zn", "space_group": "C2/m", "property": "orbital make-up of the electronic states", "method": {"name": "r²SCAN, with Löwdin's projections of the states", "program": "our DFT code", "known_error": "In our tests on 61 crystals, our DFT code and VASP agreed within 0.05 eV on a centre and 1 point on a share nine times in ten, but another choice of orbitals often changes a share by 10 to 60% of itself, and typically moves a centre by 0.1 eV, or by 0.3 for an early metal's d and 0.7 for a metal's p."}, "notes": ["Our DFT code projects the states on free atoms' orbitals, made orthogonal by Löwdin's method, and our own script averages over energy, so counts and shares are approximate.", "A shell's centre is the mean energy of the middle 80% of its filled states, over all its element's atoms, and its marks are the means around their 10% and 90% points. Its count includes its share of the bonds, so a formally empty shell has one too.", "In our tests against measurement (in arXiv:1505.05245 and arXiv:2007.11150), r²SCAN put the d states of Zn and Cd 1.6 to 3.2 eV too high.", "Energies are from the Fermi level, and states are counted down to −12 eV, or −17 for Zn 3d. A shell may have gaps between its marks, so its centre is a mean and needn't be a level. Weight in a distant band can pull a mark far out, and the centre too.", "Densities of states are of both spins, and are converged to about 5%, except beside narrow peaks and in dips. Those at the Fermi level are averaged over about 0.1 eV, so beside a steep edge they take in its tail.", "The rest of the states lies in shells that aren't named, such as most elements' outer s, or in no orbital, as between the atoms. Most metals' empty p shells aren't projected on, so their neighbours' counts and shares take in part of that weight.", "These states are calculated without spin–orbit coupling, which would split Pt 5d."], "values": {"filled_shells": {"Pd 4d": {"electrons_per_atom": 9.3, "centre_eV": -2.78, "lower_mark_eV": -5.3, "upper_mark_eV": -0.6}, "Pt 5d": {"electrons_per_atom": 9.0, "centre_eV": -3.32, "lower_mark_eV": -5.9, "upper_mark_eV": -0.7}, "Zn 3d": {"electrons_per_atom": 10.0, "centre_eV": -7.2, "lower_mark_eV": -7.5, "upper_mark_eV": -5.7}}, "states_at_the_fermi_level_per_eV_per_atom": 1.16, "mean_states_per_eV_per_atom_in_ranges_from_the_fermi_level": {"−1.5 to 0 eV": 1.29, "−0.3 to 0 eV": 1.25, "0 to 0.3 eV": 1.03, "0 to 1.5 eV": 0.48}, "shares_at_the_fermi_level_percent": {"Pt 5d": 75, "Pd 4d": 19, "the rest": 6}, "states_at_the_fermi_level_per_eV_per_atom_of_its_element": {"Pd 4d": 1.2, "Pt 5d": 1.2, "Zn 3d": 0.011}}, "structure": {"cell": {"a": 14.165, "b": 3.898, "c": 6.207, "beta": 105.3}, "sites": [["Pd", "4i", 0.2762, 0, 0.3669], ["Pt", "4i", 0.0901, 0, 0.4409], ["Pt", "4i", 0.1802, 0, 0.9122], ["Pt", "4i", 0.3668, 0, 0.8249], ["Pt", "4i", 0.4549, 0, 0.2731], ["Zn", "2a", 0, 0, 0]], "relaxed_in": "r²SCAN", "starting_structure": "a calculated one from the Alexandria database"}, "ground_state": {"method": "r²SCAN", "program": "our DFT code", "energy_above_hull_meV_per_atom": 9, "magnetic_order": "none"}, "notes_on_the_results": {"notes": ["Within 1.5 eV of the Fermi level the density of states, per eV and atom and averaged over about 0.1 eV, is highest (1.42) at −1.05 eV. Within 1.5 eV of the Fermi level it is lowest (0.24) at +0.95 eV."]}, "run_times": {"this_property": ["Our DFT code, r²SCAN single point with density of states (11 atoms, 600 k-points, 3,564-point k-mesh for the density of states): 3.8 min on 16 vCPUs (Intel Xeon)."]}}